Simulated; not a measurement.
{"material": "amorphous Be₀.₆Ta₀.₄O₁.₆ on GaN", "family": "amorphous insulators on GaN and silicon carbide", "design": {"channel": "GaN", "host": "Be", "guest": "Ta", "share": 0.4, "nitrogen": 0}, "what": "one periodic stack of amorphous Be₀.₆Ta₀.₄O₁.₆ and GaN(0001), with two interfaces", "formula": "Be27Ga120Ta18H18N120O81", "method": "Quenched from the melt with the learned potential PET-MAD, and partly relaxed in r²SCAN with the channel's inner planes held. The barriers use this stack's line-up, HSE06 edges for the channel, and dielectric-dependent PBE0 edges for the vibrating glass. The channel is two mirrored halves, whose backs are capped with hydrogen and face each other across a gap.", "check_against_measurements": {"summary": "Barriers for holes were compared with 18 photoemission values from three groups, mostly of simple oxides on GaN. A change of insulator within one group's values was 0.63 eV off, against 1.03 eV for predicting no change, but among the metal oxides alone it was hardly better than predicting no change. Barriers for electrons failed the same check (1.6 eV off, no better than no change), and oxynitrides, the interface's own dipole and the other properties are unchecked.", "properties": {"barrier for holes": {"bar": "missed, with an error in a change of 0.63 eV, where 0.5 was allowed and predicting no change gives 1.03", "least_change_taken_as_resolved": "0.65 eV"}}, "failed": {"barrier for electrons": "an error in a change of 1.63 eV, against a bar of 0.50 and 1.60 for predicting no change"}}, "known_limit": "Against 12 measured cases on GaN and SiC, ten of this method's conduction edges were within about 0.8 eV, as often high as low. MgO's was about 3 eV too low, and that of an oxide of Al and Ti 1.5 eV too high. So a change in the barrier for electrons between insulators was no better than predicting none.", "caveats": ["By our own rule, a cell is partly crystallised if its cations' strongest Bragg peak is over half a perfect crystal's. Glassy ones have 0.15 to 0.4 of it, and some lie between.", "The hybrid's gaps of these glasses can miss those of real films by about 2 eV either way. Silica's is 9.9 eV against a measured 8.9 (Afanas'ev and Stesmans, 2000), and MgO's barriers on GaN are 2.3 eV for holes and 0.1 for electrons, against a measured 1.2 and 2.8 (Supardan and colleagues, 2019)."], "quench_ps": 14.1, "partly_crystallised": false, "strongest_bragg_peak_of_the_cations": 0.278, "barriers_ev": {"electrons": 2.258, "holes": 0.809}, "r2scan_gap_at_one_k_point_ev": 2.205, "largest_force_left_ev_angstrom": 0.377, "structure_from_learned_potential": {"lattice_angstrom": [[9.567, 5.524, 0.0], [-9.567, 5.524, 0.0], [0.0, 0.0, 45.789]], "sites_fractional": [["Ga", 0.0012, 0.5027, 0.6097], ["Ga", 0.1611, 0.8433, 0.6149], ["Ga", 0.9922, 0.9972, 0.6117], ["Ga", 0.1617, 0.3307, 0.6099], ["Ga", 0.3246, 0.6632, 0.6132], ["Ga", 0.3367, 0.1697, 0.6098], ["Ga", 0.4971, 0.501, 0.6102], ["Ga", 0.6553, 0.8311, 0.6131], ["Ga", 0.4871, 0.9923, 0.6154], ["Ga", 0.6713, 0.3296, 0.614], ["Ga", 0.8252, 0.6597, 0.6128], ["Ga", 0.8297, 0.1616, 0.6135], ["N", 0.1652, 0.6762, 0.5992], ["N", 0.329, 0.0002, 0.5983], ["N", 0.1639, 0.163, 0.5982], ["N", 0.3277, 0.4988, 0.5974], ["N", 0.4892, 0.8309, 0.5986], ["N", 0.5074, 0.3372, 0.5985], ["N", 0.6639, 0.6685, 0.5988], ["N", 0.8245, 0.9956, 0.5985], ["N", 0.6595, 0.1585, 0.6007], ["N", 0.8296, 0.4955, 0.598], ["N", 0.9909, 0.8286, 0.5991], ["N", 0.9947, 0.3301, 0.5983], ["Ga", 0.1676, 0.6693, 0.5563], ["Ga", 0.3329, 0.9989, 0.556], ["Ga", 0.1662, 0.1657, 0.5555], ["Ga", 0.3327, 0.5006, 0.5553], ["Ga", 0.4984, 0.8334, 0.5564], ["Ga", 0.5021, 0.3342, 0.5557], ["Ga", 0.6672, 0.6678, 0.556], ["Ga", 0.8318, 0.9992, 0.5561], ["Ga", 0.6651, 0.165, 0.557], ["Ga", 0.8321, 0.4992, 0.5557], ["Ga", 0.9994, 0.8323, 0.5564], ["Ga", 0.9988, 0.3324, 0.5556], ["N", 0.0, 0.5, 0.5421], ["N", 0.1667, 0.8333, 0.5421], ["N", 0.0, 0.0, 0.5421], ["N", 0.1667, 0.3333, 0.5421], ["N", 0.3333, 0.6667, 0.5421], ["N", 0.3333, 0.1667, 0.5421], ["N", 0.5, 0.5, 0.5421], ["N", 0.6667, 0.8333, 0.5421], ["N", 0.5, 0.0, 0.5421], ["N", 0.6667, 0.3333, 0.5421], ["N", 0.8333, 0.6667, 0.5421], ["N", 0.8333, 0.1667, 0.5421], ["Ga", 0.0, 0.5, 0.4993], ["Ga", 0.1667, 0.8333, 0.4993], ["Ga", 0.0, 0.0, 0.4993], ["Ga", 0.1667, 0.3333, 0.4993], ["Ga", 0.3333, 0.6667, 0.4993], ["Ga", 0.3333, 0.1667, 0.4993], ["Ga", 0.5, 0.5, 0.4993], ["Ga", 0.6667, 0.8333, 0.4993], ["Ga", 0.5, 0.0, 0.4993], ["Ga", 0.6667, 0.3333, 0.4993], ["Ga", 0.8333, 0.6667, 0.4993], ["Ga", 0.8333, 0.1667, 0.4993], ["N", 0.1667, 0.6667, 0.4853], ["N", 0.3333, 1.0, 0.4853], ["N", 0.1667, 0.1667, 0.4853], ["N", 0.3333, 0.5, 0.4853], ["N", 0.5, 0.8333, 0.4853], ["N", 0.5, 0.3333, 0.4853], ["N", 0.6667, 0.6667, 0.4853], ["N", 0.8333, 1.0, 0.4853], ["N", 0.6667, 0.1667, 0.4853], ["N", 0.8333, 0.5, 0.4853], ["N", 0.0, 0.8333, 0.4853], ["N", 1.0, 0.3333, 0.4853], ["Ga", 0.1667, 0.6667, 0.4426], ["Ga", 0.3333, 1.0, 0.4426], ["Ga", 0.1667, 0.1667, 0.4426], ["Ga", 0.3333, 0.5, 0.4426], ["Ga", 0.5, 0.8333, 0.4426], ["Ga", 0.5, 0.3333, 0.4426], ["Ga", 0.6667, 0.6667, 0.4426], ["Ga", 0.8333, 1.0, 0.4426], ["Ga", 0.6667, 0.1667, 0.4426], ["Ga", 0.8333, 0.5, 0.4426], ["Ga", 0.0, 0.8333, 0.4426], ["Ga", 1.0, 0.3333, 0.4426], ["N", 0.0, 0.5, 0.4286], ["N", 0.1667, 0.8333, 0.4286], ["N", 0.0, 0.0, 0.4286], ["N", 0.1667, 0.3333, 0.4286], ["N", 0.3333, 0.6667, 0.4286], ["N", 0.3333, 0.1667, 0.4286], ["N", 0.5, 0.5, 0.4286], ["N", 0.6667, 0.8333, 0.4286], ["N", 0.5, 0.0, 0.4286], ["N", 0.6667, 0.3333, 0.4286], ["N", 0.8333, 0.6667, 0.4286], ["N", 0.8333, 0.1667, 0.4286], ["Ga", 0.0, 0.5, 0.3859], ["Ga", 0.1667, 0.8333, 0.3859], ["Ga", 0.0, 0.0, 0.3859], ["Ga", 0.1667, 0.3333, 0.3859], ["Ga", 0.3333, 0.6667, 0.3859], ["Ga", 0.3333, 0.1667, 0.3859], ["Ga", 0.5, 0.5, 0.3859], ["Ga", 0.6667, 0.8333, 0.3859], ["Ga", 0.5, 0.0, 0.3859], ["Ga", 0.6667, 0.3333, 0.3859], ["Ga", 0.8333, 0.6667, 0.3859], ["Ga", 0.8333, 0.1667, 0.3859], ["N", 0.1667, 0.6667, 0.3719], ["N", 0.3333, 1.0, 0.3719], ["N", 0.1667, 0.1667, 0.3719], ["N", 0.3333, 0.5, 0.3719], ["N", 0.5, 0.8333, 0.3719], ["N", 0.5, 0.3333, 0.3719], ["N", 0.6667, 0.6667, 0.3719], ["N", 0.8333, 1.0, 0.3719], ["N", 0.6667, 0.1667, 0.3719], ["N", 0.8333, 0.5, 0.3719], ["N", 0.0, 0.8333, 0.3719], ["N", 1.0, 0.3333, 0.3719], ["H", 0.3333, 1.0, 0.3496], ["H", 0.1667, 0.1667, 0.3496], ["H", 0.3333, 0.5, 0.3496], ["H", 0.5, 0.8333, 0.3496], ["H", 0.6667, 0.6667, 0.3496], ["H", 0.6667, 0.1667, 0.3496], ["H", 0.8333, 0.5, 0.3496], ["H", 0.0, 0.8333, 0.3496], ["H", 1.0, 0.3333, 0.3496], ["Ga", 0.0004, 0.5057, 0.9993], ["Ga", 0.174, 0.8415, 0.0021], ["Ga", 0.0021, 0.0021, 0.0071], ["Ga", 0.177, 0.3407, 0.9971], ["Ga", 0.3373, 0.671, 0.0011], ["Ga", 0.3374, 0.1706, 0.9986], ["Ga", 0.5037, 0.5038, 0.0017], ["Ga", 0.6673, 0.8345, 0.998], ["Ga", 0.5007, 0.0053, 0.0014], ["Ga", 0.6695, 0.3383, 0.0005], ["Ga", 0.8355, 0.6736, 0.0013], ["Ga", 0.8304, 0.1671, 0.999], ["N", 0.1686, 0.6704, 0.0147], ["N", 0.3358, 0.0073, 0.0154], ["N", 0.1694, 0.171, 0.0133], ["N", 0.3364, 0.5044, 0.0144], ["N", 0.5039, 0.8389, 0.0137], ["N", 0.5012, 0.3352, 0.0142], ["N", 0.6673, 0.672, 0.0151], ["N", 0.8346, 0.0022, 0.0135], ["N", 0.67, 0.1717, 0.0154], ["N", 0.8353, 0.5062, 0.014], ["N", 0.0056, 0.8374, 0.0151], ["N", 0.0036, 0.3355, 0.0105], ["Ga", 0.167, 0.6668, 0.0569], ["Ga", 0.3342, 0.0015, 0.0573], ["Ga", 0.1694, 0.1693, 0.0569], ["Ga", 0.3338, 0.5006, 0.0567], ["Ga", 0.5007, 0.8341, 0.0564], ["Ga", 0.5004, 0.3332, 0.0566], ["Ga", 0.6663, 0.6675, 0.057], ["Ga", 0.8312, 0.9999, 0.057], ["Ga", 0.667, 0.1674, 0.057], ["Ga", 0.8335, 0.5003, 0.0566], ["Ga", 0.0007, 0.8323, 0.058], ["Ga", 0.0008, 0.3336, 0.0553], ["N", 0.0, 0.5, 0.0707], ["N", 0.1667, 0.8333, 0.0707], ["N", 0.0, 0.0, 0.0707], ["N", 0.1667, 0.3333, 0.0707], ["N", 0.3333, 0.6667, 0.0707], ["N", 0.3333, 0.1667, 0.0707], ["N", 0.5, 0.5, 0.0707], ["N", 0.6667, 0.8333, 0.0707], ["N", 0.5, 0.0, 0.0707], ["N", 0.6667, 0.3333, 0.0707], ["N", 0.8333, 0.6667, 0.0707], ["N", 0.8333, 0.1667, 0.0707], ["Ga", 0.0, 0.5, 0.1134], ["Ga", 0.1667, 0.8333, 0.1134], ["Ga", 0.0, 0.0, 0.1134], ["Ga", 0.1667, 0.3333, 0.1134], ["Ga", 0.3333, 0.6667, 0.1134], ["Ga", 0.3333, 0.1667, 0.1134], ["Ga", 0.5, 0.5, 0.1134], ["Ga", 0.6667, 0.8333, 0.1134], ["Ga", 0.5, 0.0, 0.1134], ["Ga", 0.6667, 0.3333, 0.1134], ["Ga", 0.8333, 0.6667, 0.1134], ["Ga", 0.8333, 0.1667, 0.1134], ["N", 0.1667, 0.6667, 0.1274], ["N", 0.3333, 1.0, 0.1274], ["N", 0.1667, 0.1667, 0.1274], ["N", 0.3333, 0.5, 0.1274], ["N", 0.5, 0.8333, 0.1274], ["N", 0.5, 0.3333, 0.1274], ["N", 0.6667, 0.6667, 0.1274], ["N", 0.8333, 1.0, 0.1274], ["N", 0.6667, 0.1667, 0.1274], ["N", 0.8333, 0.5, 0.1274], ["N", 0.0, 0.8333, 0.1274], ["N", 1.0, 0.3333, 0.1274], ["Ga", 0.1667, 0.6667, 0.1702], ["Ga", 0.3333, 1.0, 0.1702], ["Ga", 0.1667, 0.1667, 0.1702], ["Ga", 0.3333, 0.5, 0.1702], ["Ga", 0.5, 0.8333, 0.1702], ["Ga", 0.5, 0.3333, 0.1702], ["Ga", 0.6667, 0.6667, 0.1702], ["Ga", 0.8333, 1.0, 0.1702], ["Ga", 0.6667, 0.1667, 0.1702], ["Ga", 0.8333, 0.5, 0.1702], ["Ga", 0.0, 0.8333, 0.1702], ["Ga", 1.0, 0.3333, 0.1702], ["N", 0.0, 0.5, 0.1841], ["N", 0.1667, 0.8333, 0.1841], ["N", 0.0, 0.0, 0.1841], ["N", 0.1667, 0.3333, 0.1841], ["N", 0.3333, 0.6667, 0.1841], ["N", 0.3333, 0.1667, 0.1841], ["N", 0.5, 0.5, 0.1841], ["N", 0.6667, 0.8333, 0.1841], ["N", 0.5, 0.0, 0.1841], ["N", 0.6667, 0.3333, 0.1841], ["N", 0.8333, 0.6667, 0.1841], ["N", 0.8333, 0.1667, 0.1841], ["Ga", 0.0, 0.5, 0.2269], ["Ga", 0.1667, 0.8333, 0.2269], ["Ga", 0.0, 0.0, 0.2269], ["Ga", 0.1667, 0.3333, 0.2269], ["Ga", 0.3333, 0.6667, 0.2269], ["Ga", 0.3333, 0.1667, 0.2269], ["Ga", 0.5, 0.5, 0.2269], ["Ga", 0.6667, 0.8333, 0.2269], ["Ga", 0.5, 0.0, 0.2269], ["Ga", 0.6667, 0.3333, 0.2269], ["Ga", 0.8333, 0.6667, 0.2269], ["Ga", 0.8333, 0.1667, 0.2269], ["N", 0.1667, 0.6667, 0.2409], ["N", 0.3333, 1.0, 0.2409], ["N", 0.1667, 0.1667, 0.2409], ["N", 0.3333, 0.5, 0.2409], ["N", 0.5, 0.8333, 0.2409], ["N", 0.5, 0.3333, 0.2409], ["N", 0.6667, 0.6667, 0.2409], ["N", 0.8333, 1.0, 0.2409], ["N", 0.6667, 0.1667, 0.2409], ["N", 0.8333, 0.5, 0.2409], ["N", 0.0, 0.8333, 0.2409], ["N", 1.0, 0.3333, 0.2409], ["H", 0.3333, 1.0, 0.2631], ["H", 0.1667, 0.1667, 0.2631], ["H", 0.3333, 0.5, 0.2631], ["H", 0.5, 0.8333, 0.2631], ["H", 0.6667, 0.6667, 0.2631], ["H", 0.6667, 0.1667, 0.2631], ["H", 0.8333, 0.5, 0.2631], ["H", 0.0, 0.8333, 0.2631], ["H", 1.0, 0.3333, 0.2631], ["O", 0.4658, 0.4952, 0.6499], ["O", 0.7687, 0.0247, 0.9105], ["O", 0.1781, 0.578, 0.7567], ["O", 0.4987, 0.0454, 0.9624], ["O", 0.9078, 0.476, 0.7462], ["Be", 0.8165, 0.2506, 0.6731], ["O", 0.3553, 0.6057, 0.8044], ["O", 0.3779, 0.5096, 0.7547], ["O", 0.9109, 0.1499, 0.7559], ["O", 0.4834, 0.5434, 0.9098], ["O", 0.0768, 0.5724, 0.8098], ["Be", 0.7274, 0.9806, 0.943], ["O", 0.9626, 0.986, 0.6514], ["O", 0.3004, 0.0356, 0.7593], ["Be", 0.6842, 0.3784, 0.9307], ["O", 0.7058, 0.8715, 0.8578], ["Ta", 0.3342, 0.0346, 0.6798], ["Be", 0.2299, 0.3112, 0.836], ["Be", 0.5756, 0.2849, 0.8905], ["O", 0.9603, 0.9938, 0.8842], ["Be", 0.1387, 0.5562, 0.6681], ["O", 0.1908, 0.9245, 0.8154], ["O", 0.3596, 0.4624, 0.6976], ["O", 0.2364, 0.7451, 0.8484], ["O", 0.8348, 0.7295, 0.9641], ["O", 0.0689, 0.0169, 0.7384], ["O", 0.2384, 0.9208, 0.7093], ["O", 0.5333, 0.5037, 0.9617], ["Be", 0.7295, 0.717, 0.7557], ["Ta", 0.4509, 0.4956, 0.7906], ["O", 0.3589, 0.5888, 0.8622], ["O", 0.4649, 0.0356, 0.8578], ["Ta", 0.8397, 0.2186, 0.8982], ["Be", 0.801, 0.9384, 0.8307], ["O", 0.3839, 0.4068, 0.8302], ["O", 0.8707, 0.2842, 0.7042], ["Ta", 0.1453, 0.0631, 0.8794], ["O", 0.7062, 0.2799, 0.9051], ["O", 0.1107, 0.5204, 0.7005], ["Be", 0.5671, 0.3079, 0.7245], ["O", 0.2076, 0.8651, 0.9616], ["O", 0.7634, 0.6152, 0.738], ["O", 0.629, 0.6029, 0.8504], ["Ta", 0.3537, 0.8861, 0.8818], ["Ta", 0.244, 0.507, 0.7273], ["O", 0.7463, 0.5375, 0.9229], ["O", 0.1255, 0.1236, 0.7901], ["O", 0.2429, 0.2174, 0.9059], ["O", 0.1252, 0.3036, 0.7249], ["Ta", 0.0395, 0.6173, 0.7713], ["Be", 0.9411, 0.4477, 0.7124], ["Be", 0.7942, 0.9226, 0.8882], ["Be", 0.9599, 0.2294, 0.8333], ["Be", 0.6501, 0.1635, 0.9567], ["O", 0.3223, 0.6729, 0.9609], ["Be", 0.5027, 0.1706, 0.8412], ["O", 0.1526, 0.9087, 0.6532], ["O", 0.8741, 0.2328, 0.8588], ["O", 0.8416, 0.1503, 0.6539], ["Be", 0.3669, 0.0396, 0.9463], ["O", 0.1912, 0.1619, 0.8455], ["O", 0.3969, 0.3096, 0.7793], ["Be", 0.6067, 0.3022, 0.6793], ["O", 0.2354, 0.1609, 0.6949], ["O", 0.8193, 0.8724, 0.7489], ["O", 0.5889, 0.805, 0.6509], ["Be", 0.9429, 0.2082, 0.7217], ["O", 0.248, 0.353, 0.9601], ["O", 0.7633, 0.1177, 0.9609], ["O", 0.0048, 0.5134, 0.6495], ["Be", 0.9133, 0.0735, 0.6693], ["Be", 0.1213, 0.8117, 0.8408], ["Be", 0.5472, 0.3156, 0.7869], ["O", 0.5384, 0.3025, 0.8598], ["O", 0.3635, 0.9954, 0.914], ["Be", 0.7704, 0.4881, 0.7564], ["O", 0.8491, 0.585, 0.7869], ["Ta", 0.4721, 0.6599, 0.6765], ["O", 0.0884, 0.7866, 0.7564], ["O", 0.3411, 0.1696, 0.9583], ["O", 0.1201, 0.3613, 0.8331], ["Ta", 0.3128, 0.3217, 0.6701], ["O", 0.4303, 0.9757, 0.6544], ["O", 0.6338, 0.6785, 0.695], ["O", 0.1706, 0.9102, 0.8721], ["O", 0.6934, 0.319, 0.9615], ["O", 0.1978, 0.7089, 0.9052], ["O", 0.9956, 0.3277, 0.9164], ["Ta", 0.7736, 0.6259, 0.6969], ["O", 0.8103, 0.6121, 0.652], ["Ta", 0.2249, 0.5746, 0.8321], ["O", 0.1614, 0.306, 0.6506], ["Ta", 0.5428, 0.6877, 0.8772], ["O", 0.481, 0.8188, 0.8894], ["Be", 0.1689, 0.9347, 0.7398], ["O", 0.8389, 0.8509, 0.8087], ["O", 0.0163, 0.5526, 0.9602], ["Be", 0.0159, 0.8982, 0.6678], ["Ta", 0.9403, 0.0287, 0.7767], ["O", 0.4776, 0.175, 0.8083], ["O", 0.6691, 0.8365, 0.958], ["O", 0.717, 0.7708, 0.9044], ["O", 0.9421, 0.078, 0.7025], ["Be", 0.5329, 0.4239, 0.8416], ["Be", 0.1148, 0.151, 0.7178], ["O", 0.3909, 0.6931, 0.7088], ["Ta", 0.2823, 0.0901, 0.7947], ["O", 0.5068, 0.175, 0.7], ["Be", 0.9245, 0.9343, 0.7202], ["O", 0.9262, 0.8232, 0.6957], ["O", 0.2897, 0.6205, 0.6531], ["Ta", 0.3746, 0.3471, 0.933], ["O", 0.8882, 0.0876, 0.8157], ["O", 0.6072, 0.4184, 0.6976], ["O", 0.6333, 0.6521, 0.7827], ["O", 0.9445, 0.7106, 0.8386], ["O", 0.5193, 0.3149, 0.9189], ["O", 0.6117, 0.4506, 0.8104], ["Be", 0.8678, 0.5055, 0.6615], ["O", 0.7248, 0.326, 0.6563], ["Ta", 0.1816, 0.6951, 0.9443], ["Ta", 0.7834, 0.6568, 0.818], ["Ta", 0.6866, 0.6514, 0.937], ["O", 0.6256, 0.3466, 0.7556], ["O", 0.3823, 0.2078, 0.6501], ["O", 0.8807, 0.5308, 0.695]]}, "structure_after_r2scan": {"lattice_angstrom": [[9.567, 5.524, 0.0], [-9.567, 5.524, 0.0], [0.0, 0.0, 45.789]], "sites_fractional": [["Ga", 0.0046, 0.5007, 0.6102], ["Ga", 0.1639, 0.8415, 0.6149], ["Ga", 0.9944, 0.9946, 0.612], ["Ga", 0.1646, 0.3287, 0.6104], ["Ga", 0.3277, 0.6615, 0.6138], ["Ga", 0.3392, 0.1675, 0.61], ["Ga", 0.499, 0.4982, 0.6103], ["Ga", 0.6581, 0.8288, 0.6132], ["Ga", 0.49, 0.9907, 0.6151], ["Ga", 0.674, 0.3274, 0.6143], ["Ga", 0.8284, 0.6572, 0.6135], ["Ga", 0.8324, 0.1593, 0.614], ["N", 0.1682, 0.6744, 0.5994], ["N", 0.3314, 0.9986, 0.5981], ["N", 0.1662, 0.1609, 0.5983], ["N", 0.3299, 0.4969, 0.5975], ["N", 0.4919, 0.8289, 0.5988], ["N", 0.5097, 0.335, 0.5984], ["N", 0.6667, 0.6658, 0.5991], ["N", 0.8271, 0.9938, 0.5986], ["N", 0.6628, 0.1571, 0.6008], ["N", 0.8327, 0.4934, 0.5982], ["N", 0.9933, 0.8266, 0.5992], ["N", 0.9973, 0.3278, 0.5985], ["Ga", 0.1681, 0.6693, 0.5566], ["Ga", 0.3331, 0.9988, 0.556], ["Ga", 0.1664, 0.1655, 0.5557], ["Ga", 0.3328, 0.5004, 0.5555], ["Ga", 0.4986, 0.8331, 0.5565], ["Ga", 0.5025, 0.334, 0.5558], ["Ga", 0.6677, 0.6676, 0.5563], ["Ga", 0.832, 0.9991, 0.5562], ["Ga", 0.6656, 0.1649, 0.5572], ["Ga", 0.8325, 0.499, 0.556], ["Ga", 0.9994, 0.832, 0.5566], ["Ga", 0.9991, 0.3321, 0.5559], ["N", 0.0, 0.5, 0.5421], ["N", 0.1667, 0.8333, 0.5421], ["N", 0.0, 0.0, 0.5421], ["N", 0.1667, 0.3333, 0.5421], ["N", 0.3333, 0.6667, 0.5421], ["N", 0.3333, 0.1667, 0.5421], ["N", 0.5, 0.5, 0.5421], ["N", 0.6667, 0.8333, 0.5421], ["N", 0.5, 0.0, 0.5421], ["N", 0.6667, 0.3333, 0.5421], ["N", 0.8333, 0.6667, 0.5421], ["N", 0.8333, 0.1667, 0.5421], ["Ga", 0.0, 0.5, 0.4993], ["Ga", 0.1667, 0.8333, 0.4993], ["Ga", 0.0, 0.0, 0.4993], ["Ga", 0.1667, 0.3333, 0.4993], ["Ga", 0.3333, 0.6667, 0.4993], ["Ga", 0.3333, 0.1667, 0.4993], ["Ga", 0.5, 0.5, 0.4993], ["Ga", 0.6667, 0.8333, 0.4993], ["Ga", 0.5, 0.0, 0.4993], ["Ga", 0.6667, 0.3333, 0.4993], ["Ga", 0.8333, 0.6667, 0.4993], ["Ga", 0.8333, 0.1667, 0.4993], ["N", 0.1667, 0.6667, 0.4853], ["N", 0.3333, 1.0, 0.4853], ["N", 0.1667, 0.1667, 0.4853], ["N", 0.3333, 0.5, 0.4853], ["N", 0.5, 0.8333, 0.4853], ["N", 0.5, 0.3333, 0.4853], ["N", 0.6667, 0.6667, 0.4853], ["N", 0.8333, 1.0, 0.4853], ["N", 0.6667, 0.1667, 0.4853], ["N", 0.8333, 0.5, 0.4853], ["N", 0.0, 0.8333, 0.4853], ["N", 1.0, 0.3333, 0.4853], ["Ga", 0.1667, 0.6667, 0.4426], ["Ga", 0.3333, 1.0, 0.4426], ["Ga", 0.1667, 0.1667, 0.4426], ["Ga", 0.3333, 0.5, 0.4426], ["Ga", 0.5, 0.8333, 0.4426], ["Ga", 0.5, 0.3333, 0.4426], ["Ga", 0.6667, 0.6667, 0.4426], ["Ga", 0.8333, 1.0, 0.4426], ["Ga", 0.6667, 0.1667, 0.4426], ["Ga", 0.8333, 0.5, 0.4426], ["Ga", 0.0, 0.8333, 0.4426], ["Ga", 1.0, 0.3333, 0.4426], ["N", 0.0, 0.5, 0.4286], ["N", 0.1667, 0.8333, 0.4286], ["N", 0.0, 0.0, 0.4286], ["N", 0.1667, 0.3333, 0.4286], ["N", 0.3333, 0.6667, 0.4286], ["N", 0.3333, 0.1667, 0.4286], ["N", 0.5, 0.5, 0.4286], ["N", 0.6667, 0.8333, 0.4286], ["N", 0.5, 0.0, 0.4286], ["N", 0.6667, 0.3333, 0.4286], ["N", 0.8333, 0.6667, 0.4286], ["N", 0.8333, 0.1667, 0.4286], ["Ga", 0.0, 0.5, 0.3859], ["Ga", 0.1667, 0.8333, 0.3859], ["Ga", 0.0, 0.0, 0.3859], ["Ga", 0.1667, 0.3333, 0.3859], ["Ga", 0.3333, 0.6667, 0.3859], ["Ga", 0.3333, 0.1667, 0.3859], ["Ga", 0.5, 0.5, 0.3859], ["Ga", 0.6667, 0.8333, 0.3859], ["Ga", 0.5, 0.0, 0.3859], ["Ga", 0.6667, 0.3333, 0.3859], ["Ga", 0.8333, 0.6667, 0.3859], ["Ga", 0.8333, 0.1667, 0.3859], ["N", 0.1667, 0.6667, 0.3719], ["N", 0.3333, 1.0, 0.3719], ["N", 0.1667, 0.1667, 0.3719], ["N", 0.3333, 0.5, 0.3719], ["N", 0.5, 0.8333, 0.3719], ["N", 0.5, 0.3333, 0.3719], ["N", 0.6667, 0.6667, 0.3719], ["N", 0.8333, 1.0, 0.3719], ["N", 0.6667, 0.1667, 0.3719], ["N", 0.8333, 0.5, 0.3719], ["N", 0.0, 0.8333, 0.3719], ["N", 1.0, 0.3333, 0.3719], ["H", 0.3333, 1.0, 0.3496], ["H", 0.1667, 0.1667, 0.3496], ["H", 0.3333, 0.5, 0.3496], ["H", 0.5, 0.8333, 0.3496], ["H", 0.6667, 0.6667, 0.3496], ["H", 0.6667, 0.1667, 0.3496], ["H", 0.8333, 0.5, 0.3496], ["H", 0.0, 0.8333, 0.3496], ["H", 1.0, 0.3333, 0.3496], ["Ga", 0.9987, 0.5012, 0.9994], ["Ga", 0.1709, 0.8373, 0.002], ["Ga", 0.0019, 0.0018, 0.0067], ["Ga", 0.178, 0.3406, 0.9967], ["Ga", 0.3377, 0.6701, 0.0013], ["Ga", 0.3369, 0.1698, 0.9984], ["Ga", 0.5052, 0.5031, 0.0016], ["Ga", 0.6675, 0.8335, 0.9979], ["Ga", 0.499, 0.0057, 0.9977], ["Ga", 0.669, 0.3359, 0.0008], ["Ga", 0.8365, 0.6724, 0.0019], ["Ga", 0.8275, 0.1653, 0.9978], ["N", 0.1676, 0.6673, 0.0149], ["N", 0.336, 0.005, 0.0142], ["N", 0.1697, 0.1706, 0.0131], ["N", 0.338, 0.5039, 0.0144], ["N", 0.5043, 0.8411, 0.0127], ["N", 0.501, 0.3337, 0.0144], ["N", 0.6686, 0.6718, 0.0152], ["N", 0.8344, 0.0024, 0.0133], ["N", 0.6668, 0.1672, 0.0147], ["N", 0.8353, 0.5042, 0.0144], ["N", 0.0054, 0.8376, 0.0156], ["N", 0.0024, 0.3318, 0.0106], ["Ga", 0.1667, 0.6663, 0.0569], ["Ga", 0.335, 0.0014, 0.0564], ["Ga", 0.1694, 0.1693, 0.0567], ["Ga", 0.3339, 0.5006, 0.0567], ["Ga", 0.5009, 0.8354, 0.0557], ["Ga", 0.5004, 0.3331, 0.0566], ["Ga", 0.6663, 0.6676, 0.057], ["Ga", 0.8313, 0.0002, 0.0567], ["Ga", 0.666, 0.1661, 0.0565], ["Ga", 0.8335, 0.5, 0.0567], ["Ga", 0.0008, 0.8326, 0.058], ["Ga", 0.0005, 0.3327, 0.055], ["N", 0.0, 0.5, 0.0707], ["N", 0.1667, 0.8333, 0.0707], ["N", 0.0, 0.0, 0.0707], ["N", 0.1667, 0.3333, 0.0707], ["N", 0.3333, 0.6667, 0.0707], ["N", 0.3333, 0.1667, 0.0707], ["N", 0.5, 0.5, 0.0707], ["N", 0.6667, 0.8333, 0.0707], ["N", 0.5, 0.0, 0.0707], ["N", 0.6667, 0.3333, 0.0707], ["N", 0.8333, 0.6667, 0.0707], ["N", 0.8333, 0.1667, 0.0707], ["Ga", 0.0, 0.5, 0.1134], ["Ga", 0.1667, 0.8333, 0.1134], ["Ga", 0.0, 0.0, 0.1134], ["Ga", 0.1667, 0.3333, 0.1134], ["Ga", 0.3333, 0.6667, 0.1134], ["Ga", 0.3333, 0.1667, 0.1134], ["Ga", 0.5, 0.5, 0.1134], ["Ga", 0.6667, 0.8333, 0.1134], ["Ga", 0.5, 0.0, 0.1134], ["Ga", 0.6667, 0.3333, 0.1134], ["Ga", 0.8333, 0.6667, 0.1134], ["Ga", 0.8333, 0.1667, 0.1134], ["N", 0.1667, 0.6667, 0.1274], ["N", 0.3333, 1.0, 0.1274], ["N", 0.1667, 0.1667, 0.1274], ["N", 0.3333, 0.5, 0.1274], ["N", 0.5, 0.8333, 0.1274], ["N", 0.5, 0.3333, 0.1274], ["N", 0.6667, 0.6667, 0.1274], ["N", 0.8333, 1.0, 0.1274], ["N", 0.6667, 0.1667, 0.1274], ["N", 0.8333, 0.5, 0.1274], ["N", 0.0, 0.8333, 0.1274], ["N", 1.0, 0.3333, 0.1274], ["Ga", 0.1667, 0.6667, 0.1702], ["Ga", 0.3333, 1.0, 0.1702], ["Ga", 0.1667, 0.1667, 0.1702], ["Ga", 0.3333, 0.5, 0.1702], ["Ga", 0.5, 0.8333, 0.1702], ["Ga", 0.5, 0.3333, 0.1702], ["Ga", 0.6667, 0.6667, 0.1702], ["Ga", 0.8333, 1.0, 0.1702], ["Ga", 0.6667, 0.1667, 0.1702], ["Ga", 0.8333, 0.5, 0.1702], ["Ga", 0.0, 0.8333, 0.1702], ["Ga", 1.0, 0.3333, 0.1702], ["N", 0.0, 0.5, 0.1841], ["N", 0.1667, 0.8333, 0.1841], ["N", 0.0, 0.0, 0.1841], ["N", 0.1667, 0.3333, 0.1841], ["N", 0.3333, 0.6667, 0.1841], ["N", 0.3333, 0.1667, 0.1841], ["N", 0.5, 0.5, 0.1841], ["N", 0.6667, 0.8333, 0.1841], ["N", 0.5, 0.0, 0.1841], ["N", 0.6667, 0.3333, 0.1841], ["N", 0.8333, 0.6667, 0.1841], ["N", 0.8333, 0.1667, 0.1841], ["Ga", 0.0, 0.5, 0.2269], ["Ga", 0.1667, 0.8333, 0.2269], ["Ga", 0.0, 0.0, 0.2269], ["Ga", 0.1667, 0.3333, 0.2269], ["Ga", 0.3333, 0.6667, 0.2269], ["Ga", 0.3333, 0.1667, 0.2269], ["Ga", 0.5, 0.5, 0.2269], ["Ga", 0.6667, 0.8333, 0.2269], ["Ga", 0.5, 0.0, 0.2269], ["Ga", 0.6667, 0.3333, 0.2269], ["Ga", 0.8333, 0.6667, 0.2269], ["Ga", 0.8333, 0.1667, 0.2269], ["N", 0.1667, 0.6667, 0.2409], ["N", 0.3333, 1.0, 0.2409], ["N", 0.1667, 0.1667, 0.2409], ["N", 0.3333, 0.5, 0.2409], ["N", 0.5, 0.8333, 0.2409], ["N", 0.5, 0.3333, 0.2409], ["N", 0.6667, 0.6667, 0.2409], ["N", 0.8333, 1.0, 0.2409], ["N", 0.6667, 0.1667, 0.2409], ["N", 0.8333, 0.5, 0.2409], ["N", 0.0, 0.8333, 0.2409], ["N", 1.0, 0.3333, 0.2409], ["H", 0.3333, 1.0, 0.2631], ["H", 0.1667, 0.1667, 0.2631], ["H", 0.3333, 0.5, 0.2631], ["H", 0.5, 0.8333, 0.2631], ["H", 0.6667, 0.6667, 0.2631], ["H", 0.6667, 0.1667, 0.2631], ["H", 0.8333, 0.5, 0.2631], ["H", 0.0, 0.8333, 0.2631], ["H", 1.0, 0.3333, 0.2631], ["O", 0.4688, 0.4876, 0.65], ["O", 0.7984, 0.0199, 0.9112], ["O", 0.1894, 0.5679, 0.7582], ["O", 0.4981, 0.049, 0.9576], ["O", 0.9218, 0.469, 0.747], ["Be", 0.8229, 0.2445, 0.674], ["O", 0.3588, 0.577, 0.8038], ["O", 0.3887, 0.4937, 0.754], ["O", 0.9225, 0.1418, 0.7571], ["O", 0.4962, 0.5435, 0.9107], ["O", 0.0936, 0.5608, 0.8118], ["Be", 0.74, 0.977, 0.9429], ["O", 0.9642, 0.9785, 0.6517], ["O", 0.3098, 0.0222, 0.7593], ["Be", 0.6808, 0.3722, 0.9321], ["O", 0.7292, 0.8661, 0.8591], ["Ta", 0.3396, 0.029, 0.6801], ["Be", 0.2411, 0.2808, 0.8389], ["Be", 0.5732, 0.2663, 0.8925], ["O", 0.9917, 0.9737, 0.8892], ["Be", 0.1463, 0.5508, 0.6688], ["O", 0.1899, 0.8968, 0.8128], ["O", 0.3664, 0.4557, 0.6975], ["O", 0.2795, 0.7312, 0.8488], ["O", 0.8468, 0.7215, 0.964], ["O", 0.0777, 0.009, 0.7394], ["O", 0.2454, 0.9118, 0.7091], ["O", 0.5436, 0.5033, 0.9623], ["Be", 0.7394, 0.7078, 0.7566], ["Ta", 0.4578, 0.4743, 0.7903], ["O", 0.378, 0.5719, 0.8626], ["O", 0.4727, 0.028, 0.8594], ["Ta", 0.845, 0.2076, 0.899], ["Be", 0.8162, 0.9279, 0.8313], ["O", 0.3908, 0.3834, 0.83], ["O", 0.8788, 0.2769, 0.7049], ["Ta", 0.1789, 0.0435, 0.8846], ["O", 0.6921, 0.2421, 0.9104], ["O", 0.12, 0.5127, 0.7012], ["Be", 0.5764, 0.3014, 0.7252], ["O", 0.1861, 0.8409, 0.9619], ["O", 0.7755, 0.608, 0.7389], ["O", 0.6354, 0.5915, 0.8502], ["Ta", 0.3522, 0.8664, 0.8793], ["Ta", 0.254, 0.4993, 0.7283], ["O", 0.7542, 0.5277, 0.9223], ["O", 0.1366, 0.1092, 0.7922], ["O", 0.2534, 0.2295, 0.9052], ["O", 0.1333, 0.2945, 0.7251], ["Ta", 0.0509, 0.6082, 0.773], ["Be", 0.9523, 0.4416, 0.7131], ["Be", 0.8249, 0.9143, 0.89], ["Be", 0.969, 0.2143, 0.8356], ["Be", 0.6556, 0.1687, 0.9506], ["O", 0.326, 0.6738, 0.9614], ["Be", 0.5146, 0.1626, 0.8422], ["O", 0.1576, 0.9064, 0.6532], ["O", 0.8741, 0.2181, 0.8595], ["O", 0.847, 0.1451, 0.6543], ["Be", 0.3803, 0.0708, 0.9413], ["O", 0.2186, 0.137, 0.8492], ["O", 0.4065, 0.2912, 0.7784], ["Be", 0.6158, 0.2981, 0.6802], ["O", 0.2376, 0.1493, 0.6948], ["O", 0.8285, 0.8632, 0.7496], ["O", 0.594, 0.7982, 0.6509], ["Be", 0.9507, 0.2004, 0.7226], ["O", 0.2517, 0.3596, 0.9599], ["O", 0.7628, 0.1148, 0.9592], ["O", 0.0123, 0.5076, 0.6499], ["Be", 0.9169, 0.0664, 0.6701], ["Be", 0.1063, 0.8027, 0.8387], ["Be", 0.5572, 0.2998, 0.7871], ["O", 0.5541, 0.2943, 0.861], ["O", 0.3232, 0.0131, 0.9097], ["Be", 0.7836, 0.4789, 0.7572], ["O", 0.8595, 0.5736, 0.7876], ["Ta", 0.4806, 0.6523, 0.6768], ["O", 0.0973, 0.7722, 0.7557], ["O", 0.3409, 0.1741, 0.9583], ["O", 0.1315, 0.3357, 0.8365], ["Ta", 0.3151, 0.3129, 0.6707], ["O", 0.4362, 0.9736, 0.6539], ["O", 0.6429, 0.6702, 0.6947], ["O", 0.174, 0.8794, 0.868], ["O", 0.6963, 0.3184, 0.9624], ["O", 0.2086, 0.7123, 0.9063], ["O", 0.0019, 0.332, 0.9147], ["Ta", 0.7854, 0.6208, 0.698], ["O", 0.8205, 0.6084, 0.6525], ["Ta", 0.2368, 0.5478, 0.833], ["O", 0.1664, 0.3006, 0.6507], ["Ta", 0.5589, 0.6855, 0.8775], ["O", 0.489, 0.8122, 0.8895], ["Be", 0.1773, 0.9219, 0.7401], ["O", 0.846, 0.8376, 0.8085], ["O", 0.0142, 0.5308, 0.9599], ["Be", 0.0209, 0.8935, 0.6681], ["Ta", 0.9511, 0.0191, 0.7775], ["O", 0.4866, 0.1599, 0.8091], ["O", 0.6804, 0.8344, 0.9581], ["O", 0.731, 0.7625, 0.905], ["O", 0.9482, 0.0696, 0.7032], ["Be", 0.5409, 0.4097, 0.8421], ["Be", 0.1211, 0.1419, 0.7184], ["O", 0.4001, 0.6839, 0.7096], ["Ta", 0.2906, 0.0714, 0.7952], ["O", 0.5113, 0.1703, 0.7002], ["Be", 0.9327, 0.9266, 0.7211], ["O", 0.9356, 0.8189, 0.6964], ["O", 0.2965, 0.6169, 0.6535], ["Ta", 0.3771, 0.3518, 0.9324], ["O", 0.9024, 0.0765, 0.817], ["O", 0.6183, 0.4136, 0.6988], ["O", 0.6401, 0.6361, 0.7828], ["O", 0.9438, 0.6953, 0.8393], ["O", 0.5214, 0.3085, 0.9198], ["O", 0.6202, 0.4351, 0.8107], ["Be", 0.8757, 0.5001, 0.662], ["O", 0.7313, 0.3215, 0.6568], ["Ta", 0.1768, 0.6816, 0.9451], ["Ta", 0.7846, 0.6416, 0.818], ["Ta", 0.6982, 0.6431, 0.9374], ["O", 0.6388, 0.3371, 0.7561], ["O", 0.3877, 0.2041, 0.6499], ["O", 0.8903, 0.5242, 0.6954]]}, "definitions": "The barrier for holes is the channel's valence edge less the insulator's, and that for electrons is the insulator's conduction edge less the channel's. By our own rule, the glass's valence edge passes over one filled level for every 20 anions, which in oxides usually puts it 0.2 to 0.7 eV under the highest, and with nitrogen can put it further. Its conduction edge passes over up to as many empty levels that are spread over fewer than ten atoms.", "run_times": ["r²SCAN and HSE06 on the channel's crystal (4 atoms): 11 s on 16 vCPUs (Intel Xeon).", "melt, quench and vibrations of the glass with PET-MAD, 6 runs (117 atoms): 2,863 to 4,003 s each on 4 vCPUs (AMD EPYC).", "r²SCAN relaxation of the glass in the DFT code, 6 runs (117 atoms): 340 to 501 s each on 16 vCPUs (AMD EPYC, Intel Xeon).", "levels of the glass in the DFT code, once with HSE06 and twice with dielectric-dependent PBE0, 6 runs (117 atoms): 192 to 860 s each on 16 vCPUs (AMD EPYC, Intel Xeon).", "melt and quench of the insulator on the channel with PET-MAD, 10 runs (294 atoms): 1,228 to 2,573 s each on 16 vCPUs (AMD EPYC).", "r²SCAN relaxation of the stack in the DFT code, 10 runs (384 atoms): 313 to 788 s each on 16 vCPUs (AMD EPYC, Intel Xeon)."]}